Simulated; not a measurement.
{"fragment": "HCN", "formula": "CHN", "face": "NiSi(010)", "about": "Part of a network of reactions for the thermal atomic layer deposition of NiSi on itself. The slab was cut from the crystal at rev-vdW-DF2's lattice (a = 5.156, b = 3.364, c = 5.600 Å), and is 6.7 Å thick, with its lowest 40% of atoms held and Ni and Si outermost. In rev-vdW-DF2 its surface energy is 16% above that of the lowest face that was tried, (111), at chemical potentials midway between those of the film's equilibria with its two neighbouring solids. In rev-vdW-DF2's tests of this slab with Cl, CO and an adatom, a finer k-mesh than the energies' moved an energy of adsorption by up to 0.01 eV (0.9%), a wider cell (where the site was the same) by 0.05 eV (3.9%), and more held layers by 0.03 eV (2.3%), where the percentages are of those energies' mean size. Large adsorbates in the wide cell also shift the top atoms sideways, by up to 0.5 Å, which those tests don't cover. ", "method": "Plane-wave PAW DFT. rev-vdW-DF2 made the structures and vibrations, from starts that learned potentials proposed, and r²SCAN+rVV10, optB88-vdW and RPBE are single points on those structures. optB88-vdW is close kin to rev-vdW-DF2, so their agreement shows little, and RPBE has no dispersion, so it binds large fragments too weakly. A star marks what is adsorbed. Each fragment is alone in its cell on a clean face, where a film that grows is crowded and rough. Energies are electronic, with no zero-point energy unless they say so. The slab is Ni40Si40, with its lowest 32 atoms held, in a cell of 1.16 nm² by 22.5 Å, with a dipole correction. Its k-mesh is 2×2 shifted for structures and 3×3 shifted for energies, which are extrapolated from a Gaussian smearing of 0.2 eV. Each energy had a search for lower electronic states. rev-vdW-DF2's also tested for a magnet, and the other methods have spin only where it found one. Free molecules and solids were relaxed in rev-vdW-DF2 too, in cells and meshes of their own, and each method has one cutoff for them and the slab. Atoms count as bonded within 1.22 times the sum of their covalent radii plus 0.1 Å, and hollows of different stacking aren't told apart. Wavenumbers are with the slab held still, so by the reduced mass the stretch of a bond to one of its atoms is too low, by up to about half where that atom is much the lighter.", "search": "The learned potential PET-MAD relaxed 40 starts, which were made by docking it at random sites. It then tried 16 changes to the lowest. Another learned potential relaxed 96 more starts. DFT relaxed 4 of the proposed structures.", "known_errors": ["Against 9 binding energies of H, O and small molecules on Ru, Rh and Ir, derived from measurements, the mean absolute error was 0.33 eV (29% of the mean size) in rev-vdW-DF2, 0.49 (43%) in r²SCAN+rVV10, 0.33 (29%) in optB88-vdW and 0.29 (25%) in RPBE. In rev-vdW-DF2, all of them were too strong. RPBE's error is mostly that of NH₃ and two alkanes, which it binds too weakly or not at all. In rev-vdW-DF2, 7 differences between them of over 0.2 eV (0.61 on average) were 25% off, and 100% had the right sign. So rev-vdW-DF2 missed our pass mark (0.2 eV and 25%, with differences under 50% off and 85% right in sign). Trends between faces are barely tested. No measured case had a halogen, a precursor or a large ligand, or was on Mo or a compound.", "A random 75 early fragments were searched again, about three times as hard and from another seed. In rev-vdW-DF2 that found a state over 0.1 eV lower (3% of a mean formation energy) in 6 of them, by at most 0.8 eV. The larger ones among them had had about 50 to 65 starts on PET-MAD, where later ones have 112."], "adsorption_energy_eV": {"reaction": "HCN(g) → HCN*", "rev-vdW-DF2": -1.77, "r²SCAN+rVV10": -2.07, "optB88-vdW": -1.76, "RPBE": -1.19, "range": "0.88 eV, 52% of their mean size (0.31 eV without RPBE)", "signs": "agree"}, "formation_energy_eV": {"reaction": "CH4(g) + NH3(g) → HCN* + 3 H2(g)", "rev-vdW-DF2": 1.44, "r²SCAN+rVV10": 1.52, "optB88-vdW": 1.34, "RPBE": 2.01, "range": "0.67 eV, 42% of their mean size (0.18 eV without RPBE)", "signs": "agree"}, "desorption": {"about": "Whole, by detailed balance with an ideal gas, assuming that every collision sticks with no barrier, on 15 sites a nm². It may react sooner. The adsorbate's atoms vibrate harmonically on a rigid slab, with imaginary modes and those under 50 cm⁻¹ raised to that, which understates the entropy of what is loosely bound.", "°C": [200, 300, 400], "rev-vdW-DF2_zero_point_change_on_adsorbing_eV": 0.08, "free_energy_of_adsorption_at_10_Pa_eV": {"rev-vdW-DF2": [-0.52, -0.27, -0.02], "r²SCAN+rVV10": [-0.82, -0.56, -0.31], "optB88-vdW": [-0.5, -0.25, 0.0], "RPBE": [0.06, 0.31, 0.56]}, "log10_rate_constant_per_s": {"rev-vdW-DF2": [-1.4, 1.8, 4.0], "r²SCAN+rVV10": [-4.5, -0.8, 1.8], "optB88-vdW": [-1.2, 1.9, 4.1], "RPBE": [4.8, 6.9, 8.3], "range": [9.3, 7.7, 6.5], "range_without_RPBE": [3.3, 2.7, 2.3]}}, "in_rev-vdW-DF2": {"bonded": "C to 1 Si; N to 1 Si", "bonds_to_the_slab_Å": {"C1–Si(s)": [1.94], "N3–Si(s)": [1.76]}, "own_bonds_Å": {"C1–H2": 1.1, "C1–N3": 1.28}, "bader_charge_e": -1.35, "bader_charges_e": {"C1": 0.1, "H2": 0.06, "N3": -1.51}, "work_function_eV": {"clean": 5.01, "with_it": 4.98}, "largest_move_of_a_slab_atom_Å": 0.19, "wavenumbers_cm-1": "106 315 331 469 551 777 1210 1502 2927", "poses_and_their_eV_above_it_on_the_structures_mesh": [["C to 1 Si; N to 1 Si", 0.0], ["C to 1 Si; N to 1 Si", 0.08], ["C to 1 Ni; N to 1 Si", 0.35], ["C to 2 Ni and 1 Si; N to 2 Si", 0.58]], "structure_Å": "C1 0.00 0.00 1.66; H2 0.22 -0.43 2.65; N3 -0.73 1.05 1.56; Si(s) 0.79 -0.71 0.03; Si(s) -1.35 1.74 0.07"}, "run_times": ["a search for a fragment's poses with the learned potential PET-MAD (83 atoms): 183 s on 16 vCPUs (AMD EPYC).", "relaxations with a learned potential, and not DFT (83 atoms): 16 s on one shared H100.", "rev-vdW-DF2 relaxation of a slab, 5 runs (80 to 83 atoms): 40 to 343 s each on 16 vCPUs (Intel Xeon).", "rev-vdW-DF2 single point on a slab, with a search for lower electronic states, 3 runs (80 to 83 atoms): 25 to 445 s each on 16 vCPUs (AMD EPYC, Intel Xeon).", "r²SCAN+rVV10 single point on a slab, with a search for lower electronic states, 2 runs (80 to 83 atoms): 126 to 243 s each on 16 vCPUs (AMD EPYC, Intel Xeon).", "optB88-vdW single point on a slab, with a search for lower electronic states, 2 runs (80 to 83 atoms): 48 to 92 s each on 16 vCPUs (Intel Xeon).", "RPBE single point on a slab, with a search for lower electronic states, 2 runs (80 to 83 atoms): 28 to 91 s each on 16 vCPUs (AMD EPYC, Intel Xeon).", "rev-vdW-DF2 force constants of an adsorbate by finite differences in the DFT code (83 atoms): 347 s on 16 vCPUs (AMD EPYC)."]}